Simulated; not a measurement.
{"material": "P4/nmm HfSiS(001) on P6₃/mcm Hf₅Si₃(10-10)", "family": "joints between two conductors", "design": {"substrate": "Hf5Si3", "film": "HfSiS", "fit": 1}, "method": "One abrupt interface between two stoichiometric slabs in vacuum, at 0 K, with the film strained to the substrate. Indices are on the axes of each space group's standard setting. Each crystal was relaxed beforehand in r²SCAN+rVV10 in VASP. The learned potential PET-MAD ranked its faces and endings, and with D3 chose the arrangement, and but for magnetic metals and some other magnets set the film's thinning and inner displacements and each slab's far face, which DFT holds as they are. r²SCAN+rVV10 in our DFT code (PAW, 480 eV, dipole correction) relaxed up to 6 Å on each side of the interface, and the same atoms of each slab alone, for up to three pairs of endings. The values are those of the pair with the highest work of separation less the cost of its two cuts, which is the potential's less what the bare slabs gain in DFT.", "check_against_measurements": {"summary": "The works were compared with published values for 30 pairs. The 6 pairs of solid elements, whose values rest on estimated surface energies, were 0.27 J/m² off (root mean square), but the 24 of a metal on a carbide, nitride or boride, mostly measured as liquid drops and then raised by 28% (the median by which the solid metals' calculated surface energies exceed their liquids' measured surface tensions), were 1.3 J/m² too high on average, and their differences hardly beat predicting none (1.15 against 1.26 J/m²). The work functions of 41 faces, nearly all of elements, were 0.31 eV off, and 0.11 eV too low on average. Works between other compounds, and the distance, are unchecked. About a fifth of the library was added after this comparison: most of its magnets, ordered alloys and semimetals, every crystal of over 24 atoms, and those with Pr, Nd or a noble gas.", "properties": {"work of separation": {"bar": "missed, with an error in a change of 1.18 J/m², against a bar of 0.45 and 1.44 for predicting no change", "least_change_taken_as_resolved": "1.45 J/m²"}, "contact potential": {"bar": "missed, with an error in a change of 0.41 eV, against a bar of 0.30 and 0.82 for predicting no change", "least_change_taken_as_resolved": "0.45 eV"}}}, "warnings": ["Nothing tests how far the two crystals would react in time, or whether this interface could be grown. Other faces, endings or oxygen contents can give very different values."], "caution": "Some of these results are doubtful; see the notes after them.", "substrate": {"formula": "Hf5Si3", "space_group": "P6_3/mcm", "lattice_lengths_A": [7.846, 7.846, 5.456], "face": "(10-10)", "cells_in_the_ending": 1, "outer_planes_before_relaxing": "Hf₂, Hf₂ at 0.5 Å, Si₂ at 0.9 Å, Si₂ at 2.4 Å", "on_the_relaxed_bare_face": "each element's outermost atom lies at a depth of 0.0 Å for Hf and 0.6 Å for Si", "bare_work_function_eV": 3.82}, "film": {"formula": "HfSiS", "space_group": "P4/nmm", "lattice_lengths_A": [3.515, 3.515, 7.999], "face": "(001)", "cells_in_the_ending": 1, "outer_planes_before_relaxing": "S, Hf at 0.9 Å", "on_the_relaxed_bare_face": "each element's outermost atom lies at a depth of 0.0 Å for S, 1.0 Å for Hf and 3.1 Å for Si", "note": "The lattice lengths are the unstrained crystal's, and the bare levels the strained film's.", "bare_work_function_eV": 4.8}, "fit": "10 cells of HfSiS(001) on 3 of Hf₅Si₃(10-10), with [120] along [1-210], in 128.4 Å² and 216 atoms; the film is strained by +4.1% and −0.2% in the plane and −1.1% along its normal", "values": {"work_of_separation_J_per_m2": 2.44, "shortest_distance_across_A": 2.42, "contact_potential_eV": 0.98}, "standard_errors": {}, "definitions": {"work_of_separation_J_per_m2": "The energy to part the interface into two relaxed slabs, with the film still strained.", "shortest_distance_across_A": "The shortest distance between an atom of the substrate and one of the film.", "contact_potential_eV": "The film's work function less the substrate's, on the bare faces that join."}, "search": ["the learned potential PET-MAD, with D3's dispersion, relaxed 30 placings of 3 pairs of endings, and has a work of separation of 2.50 J/m² for this one", "Hf₅Si₃ ends, before relaxing and in one cell of its face, in Hf₂, Hf₂ at 0.5 Å, Si₂ at 0.9 Å, Si₂ at 2.4 Å", "HfSiS ends, before relaxing and in one cell of its face, in S, Hf at 0.9 Å"], "other_endings": ["in the same DFT with Hf₅Si₃ ending in Hf₂Si₂, Hf₂ at 1.7 Å, Hf₂ at 2.3 Å, Si₂ at 2.7 Å, which ranks 1.11 J/m² behind: contact potential +0.98 eV and work of separation 1.33 J/m², with a bare work function of 3.81 eV for Hf₅Si₃ and S–Si nearest across (its joined cell's furthest atom, of S, moved 0.23 Å)", "in the same DFT with Hf₅Si₃ ending in Si₂, Hf₂ at 0.4 Å, Hf₂ at 0.9 Å, Hf₂Si₂ at 2.7 Å, which ranks 1.15 J/m² behind: contact potential +0.29 eV and work of separation 1.23 J/m², with a bare work function of 4.51 eV for Hf₅Si₃ and S–Si nearest across (its joined cell's furthest atom, of Hf, moved 0.64 Å)"], "bonding": "shortest distance across 2.42 Å (S–Hf, the film's atom first); contacts within 1.17 times their covalent radii and 0.7 Å of both atoms' shortest: S–Hf 16.4 per nm² at 2.42–2.96 Å, Hf–Hf 2.3 per nm² at 3.22–3.23 Å", "structure": {"cell_A": [[0.0, 7.846, 0.0], [-16.368, 0.0, 0.0], [0.0, 0.0, 40.96]], "symbols": "Hf Hf Si Si Hf Hf Hf Hf Si Si Si Si Hf Hf Hf Hf Hf Hf Si Si Hf Hf Hf Hf Si Si Si Si Hf Hf Hf Hf Hf Hf Si Si Hf Hf Hf Hf Si Si Si Si Hf Hf Hf Hf Hf Hf Si Si Hf Hf Hf Hf Si Si Si Si Hf Hf Hf Hf Hf Hf Si Si Hf Hf Hf Hf Si Si Si Si Hf Hf Hf Hf Hf Hf Si Si Hf Hf Hf Hf Si Si Si Si Hf Hf Hf Hf S Hf Si Si Hf S S Hf Si Si Hf S S Hf Si Si Hf S S Hf Si Si Hf S S Hf Si Si Hf S S Hf Si Si Hf S S Hf Si Si Hf S S Hf Si Si Hf S S Hf Si Si Hf S S Hf Si Si Hf S S Hf Si Si Hf S S Hf Si Si Hf S S Hf Si Si Hf S S Hf Si Si Hf S S Hf Si Si Hf S S Hf Si Si Hf S S Hf Si Si Hf S S Hf Si Si Hf S S Hf Si Si Hf S S Hf Si Si Hf S", "substrate_atoms": 96, "positions_from_the_learned_potential_A": [[-6.82, 5.98, 6.74], [-9.55, 1.87, 6.74], [-6.81, 0.87, 6.66], [-9.55, 6.98, 6.65], [-6.82, 2.94, 8.31], [-9.55, 4.9, 8.31], [-10.91, 0.0, 8.92], [-8.18, 0.0, 8.92], [-9.54, 2.39, 9.31], [-6.82, 5.46, 9.3], [-6.82, 1.54, 10.78], [-9.55, 6.3, 10.78], [-10.91, 3.92, 11.17], [-8.18, 3.92, 11.17], [-9.55, 0.99, 11.72], [-6.82, 6.86, 11.72], [-6.82, 1.98, 13.43], [-9.55, 5.86, 13.43], [-6.82, 4.78, 13.43], [-9.55, 3.06, 13.43], [-6.82, 6.87, 15.13], [-9.53, 0.99, 15.13], [-10.92, 3.96, 15.66], [-8.18, 3.94, 15.67], [-9.53, 6.36, 16.11], [-6.83, 1.51, 16.11], [-6.83, 5.5, 17.5], [-9.54, 2.41, 17.49], [-10.91, 7.81, 18.14], [-8.18, 0.09, 18.19], [-9.64, 4.94, 18.43], [-6.79, 3.01, 18.41], [-1.37, 5.98, 6.74], [-4.09, 1.87, 6.74], [-1.36, 0.87, 6.66], [-4.1, 6.98, 6.65], [-1.36, 2.94, 8.31], [-4.09, 4.9, 8.31], [-5.46, 0.0, 8.92], [-2.73, 0.0, 8.92], [-4.09, 2.39, 9.31], [-1.36, 5.46, 9.3], [-1.36, 1.54, 10.78], [-4.09, 6.3, 10.78], [-5.46, 3.92, 11.17], [-2.73, 3.92, 11.17], [-4.09, 0.99, 11.72], [-1.36, 6.86, 11.72], [-1.36, 1.98, 13.43], [-4.09, 5.86, 13.43], [-1.36, 4.78, 13.43], [-4.09, 3.06, 13.43], [-1.36, 6.86, 15.13], [-4.09, 0.91, 15.06], [-5.45, 3.89, 15.68], [-2.72, 3.9, 15.65], [-4.1, 6.28, 16.13], [-1.41, 1.49, 16.11], [-1.35, 5.47, 17.5], [-3.99, 2.23, 17.42], [-5.47, 7.84, 18.01], [-2.76, 7.7, 18.16], [-4.05, 4.69, 18.4], [-1.3, 2.93, 18.4], [-12.28, 5.98, 6.74], [-15.0, 1.87, 6.74], [-12.27, 0.87, 6.66], [-15.01, 6.98, 6.65], [-12.28, 2.94, 8.31], [-15.0, 4.9, 8.31], [-0.0, 0.0, 8.92], [-13.64, 0.0, 8.92], [-15.0, 2.39, 9.31], [-12.27, 5.46, 9.3], [-12.28, 1.54, 10.78], [-15.0, 6.3, 10.78], [-0.0, 3.92, 11.17], [-13.64, 3.92, 11.17], [-15.0, 0.99, 11.72], [-12.28, 6.86, 11.72], [-12.28, 1.98, 13.43], [-15.0, 5.86, 13.43], [-12.28, 4.78, 13.43], [-15.0, 3.06, 13.43], [-12.28, 6.9, 15.07], [-15.02, 1.01, 15.15], [-16.37, 3.93, 15.68], [-13.65, 3.92, 15.65], [-15.0, 6.36, 16.07], [-12.21, 1.53, 16.07], [-12.37, 5.53, 17.45], [-15.01, 2.42, 17.56], [-0.02, 0.04, 18.07], [-13.62, 0.09, 17.92], [-15.06, 5.02, 18.39], [-12.24, 2.99, 18.34], [-7.36, 1.88, 34.31], [-4.9, 2.66, 33.35], [-5.72, 1.09, 31.24], [-6.54, 3.45, 31.25], [-7.36, 1.87, 29.13], [-4.9, 2.66, 28.27], [-7.36, 1.87, 26.36], [-4.9, 2.66, 25.49], [-5.73, 1.11, 23.38], [-6.55, 3.45, 23.39], [-7.37, 1.83, 21.3], [-4.98, 2.79, 20.31], [-10.63, 3.44, 34.31], [-8.18, 4.23, 33.35], [-9.0, 2.66, 31.24], [-9.82, 5.01, 31.25], [-10.63, 3.44, 29.13], [-8.18, 4.23, 28.27], [-10.63, 3.44, 26.36], [-8.18, 4.23, 25.49], [-8.99, 2.64, 23.39], [-9.8, 5.0, 23.39], [-10.61, 3.42, 21.32], [-8.17, 4.15, 20.36], [-9.0, 6.58, 34.31], [-6.54, 7.37, 33.35], [-7.36, 5.8, 31.24], [-8.18, 0.31, 31.25], [-9.0, 6.58, 29.13], [-6.54, 7.37, 28.27], [-9.0, 6.58, 26.36], [-6.54, 7.37, 25.49], [-7.35, 5.8, 23.38], [-8.18, 0.29, 23.39], [-8.99, 6.57, 21.29], [-6.56, 7.38, 20.32], [-15.54, 1.88, 34.31], [-13.09, 2.66, 33.35], [-13.91, 1.09, 31.24], [-14.73, 3.45, 31.25], [-15.54, 1.87, 29.13], [-13.09, 2.66, 28.27], [-15.54, 1.87, 26.36], [-13.09, 2.66, 25.49], [-13.91, 1.07, 23.35], [-14.74, 3.42, 23.38], [-15.55, 1.84, 21.24], [-13.08, 2.65, 20.59], [-13.91, 5.01, 34.31], [-11.45, 5.8, 33.35], [-12.27, 4.23, 31.24], [-13.09, 6.58, 31.25], [-13.91, 5.01, 29.13], [-11.45, 5.8, 28.27], [-13.91, 5.01, 26.36], [-11.45, 5.8, 25.49], [-12.25, 4.22, 23.4], [-13.08, 6.58, 23.37], [-13.85, 4.98, 21.33], [-11.3, 5.81, 20.31], [-12.27, 0.31, 34.31], [-9.81, 1.09, 33.35], [-10.63, 7.37, 31.24], [-11.45, 1.88, 31.25], [-12.27, 0.31, 29.13], [-9.81, 1.09, 28.27], [-12.27, 0.3, 26.36], [-9.81, 1.09, 25.49], [-10.63, 7.35, 23.38], [-11.44, 1.85, 23.39], [-12.23, 0.28, 21.25], [-9.81, 1.01, 20.32], [-2.45, 3.44, 34.31], [-16.36, 4.23, 33.35], [-0.81, 2.66, 31.24], [-1.63, 5.01, 31.25], [-2.45, 3.44, 29.13], [-16.36, 4.23, 28.27], [-2.45, 3.44, 26.36], [-16.36, 4.23, 25.49], [-0.83, 2.66, 23.34], [-1.63, 5.04, 23.37], [-2.52, 3.51, 21.29], [-0.05, 4.17, 20.39], [-0.81, 6.58, 34.31], [-14.73, 7.37, 33.35], [-15.54, 5.8, 31.24], [-16.36, 0.31, 31.25], [-0.81, 6.58, 29.13], [-14.72, 7.37, 28.27], [-0.81, 6.58, 26.36], [-14.72, 7.37, 25.49], [-15.54, 5.79, 23.36], [-16.37, 0.3, 23.35], [-0.81, 6.59, 21.24], [-14.71, 7.23, 20.17], [-5.72, 5.01, 34.31], [-3.27, 5.8, 33.35], [-4.09, 4.23, 31.24], [-4.91, 6.58, 31.25], [-5.72, 5.01, 29.13], [-3.27, 5.8, 28.27], [-5.72, 5.01, 26.36], [-3.27, 5.8, 25.49], [-4.1, 4.26, 23.37], [-4.91, 6.61, 23.38], [-5.74, 5.05, 21.3], [-3.26, 5.96, 20.38], [-4.09, 0.31, 34.31], [-1.63, 1.09, 33.35], [-2.45, 7.37, 31.24], [-3.27, 1.88, 31.25], [-4.08, 0.31, 29.13], [-1.63, 1.09, 28.27], [-4.09, 0.3, 26.36], [-1.63, 1.09, 25.49], [-2.46, 7.39, 23.36], [-3.28, 1.9, 23.37], [-4.13, 0.37, 21.28], [-1.68, 1.12, 20.23]], "relaxed_positions_A": [[-6.82, 5.98, 6.74], [-9.55, 1.87, 6.74], [-6.81, 0.87, 6.66], [-9.55, 6.98, 6.65], [-6.82, 2.94, 8.31], [-9.55, 4.9, 8.31], [-10.91, 0.0, 8.92], [-8.18, 0.0, 8.92], [-9.54, 2.39, 9.31], [-6.82, 5.46, 9.3], [-6.82, 1.54, 10.78], [-9.55, 6.3, 10.78], [-10.91, 3.92, 11.17], [-8.18, 3.92, 11.17], [-9.55, 0.99, 11.72], [-6.82, 6.86, 11.72], [-6.82, 1.98, 13.43], [-9.55, 5.86, 13.43], [-6.82, 4.78, 13.43], [-9.55, 3.06, 13.43], [-6.81, 6.88, 15.11], [-9.53, 0.99, 15.11], [-10.91, 3.98, 15.69], [-8.18, 3.95, 15.7], [-9.49, 6.37, 16.13], [-6.85, 1.51, 16.12], [-6.83, 5.54, 17.5], [-9.55, 2.39, 17.49], [-10.89, 7.8, 18.18], [-8.18, 0.09, 18.23], [-9.64, 4.93, 18.44], [-6.78, 3.04, 18.42], [-1.37, 5.98, 6.74], [-4.09, 1.87, 6.74], [-1.36, 0.87, 6.66], [-4.1, 6.98, 6.65], [-1.36, 2.94, 8.31], [-4.09, 4.9, 8.31], [-5.46, 0.0, 8.92], [-2.73, 0.0, 8.92], [-4.09, 2.39, 9.31], [-1.36, 5.46, 9.3], [-1.36, 1.54, 10.78], [-4.09, 6.3, 10.78], [-5.46, 3.92, 11.17], [-2.73, 3.92, 11.17], [-4.09, 0.99, 11.72], [-1.36, 6.86, 11.72], [-1.36, 1.98, 13.43], [-4.09, 5.86, 13.43], [-1.36, 4.78, 13.43], [-4.09, 3.06, 13.43], [-1.36, 6.86, 15.11], [-4.08, 0.92, 15.05], [-5.45, 3.88, 15.71], [-2.72, 3.89, 15.66], [-4.11, 6.3, 16.13], [-1.43, 1.48, 16.11], [-1.37, 5.47, 17.5], [-3.95, 2.22, 17.43], [-5.46, 7.86, 18.06], [-2.73, 7.69, 18.21], [-4.03, 4.7, 18.38], [-1.3, 2.91, 18.41], [-12.28, 5.98, 6.74], [-15.0, 1.87, 6.74], [-12.27, 0.87, 6.66], [-15.01, 6.98, 6.65], [-12.28, 2.94, 8.31], [-15.0, 4.9, 8.31], [-0.0, 0.0, 8.92], [-13.64, 0.0, 8.92], [-15.0, 2.39, 9.31], [-12.27, 5.46, 9.3], [-12.28, 1.54, 10.78], [-15.0, 6.3, 10.78], [-0.0, 3.92, 11.17], [-13.64, 3.92, 11.17], [-15.0, 0.99, 11.72], [-12.28, 6.86, 11.72], [-12.28, 1.98, 13.43], [-15.0, 5.86, 13.43], [-12.28, 4.78, 13.43], [-15.0, 3.06, 13.43], [-12.27, 6.91, 15.06], [-15.01, 1.0, 15.12], [-16.37, 3.92, 15.7], [-13.65, 3.93, 15.66], [-15.0, 6.36, 16.08], [-12.19, 1.52, 16.08], [-12.39, 5.55, 17.45], [-15.01, 2.41, 17.55], [-0.02, 0.04, 18.13], [-13.63, 0.1, 17.99], [-15.07, 5.03, 18.4], [-12.25, 3.01, 18.36], [-7.36, 1.87, 34.4], [-4.91, 2.65, 33.45], [-5.73, 1.08, 31.33], [-6.55, 3.44, 31.34], [-7.36, 1.87, 29.22], [-4.91, 2.65, 28.36], [-7.36, 1.87, 26.45], [-4.91, 2.65, 25.58], [-5.74, 1.1, 23.45], [-6.55, 3.44, 23.46], [-7.38, 1.84, 21.36], [-4.99, 2.79, 20.34], [-10.64, 3.44, 34.4], [-8.18, 4.22, 33.45], [-9.0, 2.65, 31.33], [-9.82, 5.01, 31.34], [-10.64, 3.44, 29.22], [-8.18, 4.22, 28.36], [-10.64, 3.43, 26.45], [-8.18, 4.22, 25.58], [-9.01, 2.64, 23.46], [-9.81, 5.0, 23.46], [-10.63, 3.42, 21.37], [-8.16, 4.15, 20.39], [-9.0, 6.57, 34.4], [-6.55, 7.36, 33.45], [-7.36, 5.79, 31.33], [-8.18, 0.3, 31.34], [-9.0, 6.57, 29.22], [-6.54, 7.36, 28.36], [-9.0, 6.57, 26.45], [-6.55, 7.36, 25.58], [-7.36, 5.79, 23.46], [-8.19, 0.29, 23.46], [-9.0, 6.57, 21.34], [-6.55, 7.39, 20.36], [-15.55, 1.87, 34.4], [-13.09, 2.65, 33.45], [-13.91, 1.08, 31.33], [-14.73, 3.44, 31.34], [-15.55, 1.87, 29.22], [-13.09, 2.65, 28.36], [-15.55, 1.87, 26.45], [-13.09, 2.65, 25.58], [-13.92, 1.05, 23.43], [-14.74, 3.42, 23.46], [-15.56, 1.84, 21.34], [-13.08, 2.61, 20.6], [-13.91, 5.01, 34.4], [-11.46, 5.79, 33.45], [-12.27, 4.22, 31.33], [-13.09, 6.58, 31.34], [-13.91, 5.0, 29.22], [-11.46, 5.79, 28.36], [-13.91, 5.0, 26.45], [-11.46, 5.79, 25.58], [-12.25, 4.21, 23.46], [-13.08, 6.56, 23.43], [-13.87, 4.95, 21.39], [-11.3, 5.81, 20.33], [-12.27, 0.3, 34.4], [-9.82, 1.08, 33.45], [-10.64, 7.36, 31.33], [-11.46, 1.87, 31.34], [-12.27, 0.3, 29.22], [-9.82, 1.08, 28.36], [-12.27, 0.3, 26.45], [-9.82, 1.08, 25.58], [-10.63, 7.35, 23.45], [-11.44, 1.85, 23.46], [-12.23, 0.26, 21.32], [-9.81, 1.01, 20.36], [-2.45, 3.44, 34.4], [-16.37, 4.22, 33.45], [-0.82, 2.65, 31.33], [-1.64, 5.01, 31.34], [-2.45, 3.44, 29.22], [-16.37, 4.22, 28.36], [-2.45, 3.43, 26.45], [-16.37, 4.22, 25.58], [-0.82, 2.65, 23.42], [-1.63, 5.02, 23.45], [-2.5, 3.5, 21.34], [-0.04, 4.16, 20.41], [-0.82, 6.57, 34.4], [-14.73, 7.36, 33.45], [-15.55, 5.79, 31.33], [-16.37, 0.3, 31.34], [-0.82, 6.57, 29.22], [-14.73, 7.36, 28.36], [-0.82, 6.57, 26.45], [-14.73, 7.36, 25.58], [-15.55, 5.78, 23.43], [-16.37, 0.29, 23.43], [-0.82, 6.57, 21.31], [-14.74, 7.23, 20.22], [-5.73, 5.01, 34.4], [-3.27, 5.79, 33.45], [-4.09, 4.22, 31.33], [-4.91, 6.58, 31.34], [-5.73, 5.0, 29.22], [-3.27, 5.79, 28.36], [-5.73, 5.0, 26.45], [-3.27, 5.79, 25.58], [-4.11, 4.25, 23.45], [-4.91, 6.6, 23.45], [-5.74, 5.04, 21.37], [-3.27, 5.94, 20.4], [-4.09, 0.3, 34.4], [-1.64, 1.08, 33.45], [-2.45, 7.36, 31.33], [-3.27, 1.87, 31.34], [-4.09, 0.3, 29.22], [-1.63, 1.08, 28.36], [-4.09, 0.3, 26.45], [-1.64, 1.08, 25.58], [-2.46, 7.38, 23.42], [-3.28, 1.89, 23.43], [-4.14, 0.35, 21.34], [-1.64, 1.09, 20.26]], "largest_force_eV_per_A": 0.042}, "notes_on_the_results": {"warnings": ["HfSiS has few states at its Fermi level, which its faces, strain or doping can therefore move, and it's calculated without spin–orbit coupling."]}, "run_times": ["structure search with the learned potential PET-MAD and D3 (216 atoms): 354 s on 16 vCPUs (Intel Xeon).", "r²SCAN+rVV10 relaxation of a slab in our DFT code, 7 runs (96 to 216 atoms): 108 to 962 s each on 16 vCPUs (AMD EPYC, Intel Xeon).", "r²SCAN+rVV10 single point of a slab in our DFT code, 3 runs (216 atoms): 675 to 947 s each on 60 vCPUs (AMD EPYC, Intel Xeon).", "r²SCAN+rVV10 single point of a slab in our DFT code, 4 runs (96 to 120 atoms): 259 to 796 s each on 16 vCPUs (Intel Xeon)."]}